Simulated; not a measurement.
{"property": "XPS core-level shifts at a defect", "host": "orthorhombic Si₂N₂O", "formula": "Si2N2O", "space_group": "Cmc2_1", "defect": "Al on a site of Si next to a vacancy of O", "symbol": "Al_Si–v_O(-1)", "charge": -1, "series": ["Core-level shifts of Al in orthorhombic Si₂N₂O", "Core-level shifts of the host's atoms around a guest on a site of Si next to a vacancy of O in orthorhombic Si₂N₂O"], "method": "Every value is calculated by DFT, and not measured, in the plane-wave PAW program VASP 6.6.1. The cell has 160 sites, on a lattice from r²SCAN in our DFT code, with one mean-value k-point, a cutoff of 410 eV and the PAW files Al_GW, N, O and Si_GW. The start is the lowest state of this charge in an earlier search of many sites, shapes and spins, in r²SCAN and HSE06. Its relaxation is in the meta-GGA r²SCAN, as a closed shell. That state's bonds, charges and core levels are used to choose at most three atoms, within 5.5 Å of the defect. On that structure, r²SCAN, the screened hybrid HSE06 and the GGA PBEsol give each one's binding energy as the difference of two total energies (ΔSCF), without and with a whole core hole. Its electron leaves the cell, the valence electrons relax, and the atoms and the other core electrons are held. The hole has no spin, and there is no spin–orbit coupling. Such an energy holds a constant of the PAW file, so only its shift is given, from a reference in the same supercell. Our own code aligns each cell with the perfect one by its far atoms' core levels, and takes out the potential of a charged defect's images, as Kumagai and Oba's point charges (Phys. Rev. B 89, 195205) in the crystal's calculated static permittivity. Bader charges are from critic2, with the smooth valence density summed in the whole density's basins, so they can differ from all-electron ones. The warm-ups start from neutral atoms' density, which in a charged cell draws a harmless warning from VASP's mixer (BRMIX).", "definitions": "A positive shift is to a higher binding energy. It's that between two peaks of one sample, with one Fermi level, in the limit of few defects. A defect that moves the Fermi level also moves all the peaks together, which isn't counted. A charged defect's own potential is counted, with no screening by free carriers or by a nearby defect of the other sign. The initial-state part is from the Kohn–Sham core level in the ground state, and the screening part is the rest, which is negative where the electrons screen the hole better than at the reference. The final state is the one that an SCF with a closed shell reached, and there are no satellites, widths or intensities. Few atoms lie beside a dilute defect, so a shift doesn't show that its peak could be seen. A small v is a vacancy.", "lab_check": "This method missed its lab check, whose mark was a mean miss of 25%. On 36 shifts of a host's atom with one or two known bonds changed, r²SCAN's mean miss was 0.63 eV, or 56% of the measured shifts' mean size (59% in HSE06 and 52% in PBEsol). Of the 34 that were measured at 0.3 eV or more, it gave 33 the right sign and 1 almost no shift, but it gave the smaller shift of Si–H in silicon the wrong sign. All are lines of O, C, Si, Ge or As, so no metal's line was checked, and none was measured at a lone defect in a bulk crystal. They are of the same bond at a surface, at an interface or in a film, where its strain, screening and charge differ. Our shift was too large in 13 of the 14 where our defect was charged (mostly O–H), and too small in 15 of the 22 where it was neutral. On 6 shifts between two forms of a guest, mostly in heavily doped or implanted samples, r²SCAN's mean miss was 2.55 eV (89%), with every sign right. Most of that miss is from two shifts in SiO₂ between forms of opposite charge, which it made about 2.5 times too large.", "known_error": "In our tests in r²SCAN, a cell about twice as large moved 35 shifts at 16 charged defects by a mean 0.02 eV (1.5% of their mean size) and at most 0.08, and 12 shifts at 6 neutral ones by a mean 0.04 eV (6%) and at most 0.15, at a deep defect in silicon. A cutoff of 600 eV with harder PAW files for the light elements moved 20 shifts by a mean 0.01 eV (0.7%). Like atoms' core levels in the perfect cells differ by up to 0.04 eV, and mostly by under 0.01, so a shift of under 0.1 eV means little. Searching 61 defects again, with three times the random moves, found a lower state at 7 of their 183 stable charges (4%).", "notes": ["Any electrons in the empty site are counted in its neighbours' Bader charges, and can be shared out unevenly among like atoms, so only their sum is reliable.", "In our tests on a few gas molecules, the frozen core of this PAW file for Al put two Al 2p shifts a mean 0.15 eV (12%) off all-electron ΔSCF's in PySCF.", "In our tests on a few gas molecules, the frozen core of this PAW file for Si made Si 2p shifts about 10% larger than all-electron ΔSCF's in PySCF with bonds to F or Cl, and about 20% with bonds to O."], "lines": [{"line": "Al 2p", "atom": "Al1", "which": "the defect's own Al", "neighbours_in_r²SCAN": "3 N at 1.85 to 1.87 Å", "Bader_charge_in_r²SCAN_e": 2.3, "against": "the line of Al_Si(-1) in the same crystal", "shift_eV": {"r²SCAN": 0.1, "HSE06": 0.15, "PBEsol": 0.14}, "agreement_between_methods": "The three methods don't settle the sign, as at least one is within 0.1 eV of zero. They span 0.05 eV, or 38% of their mean size.", "parts_in_r²SCAN_eV": {"initial_state": 0.53, "screening": -0.43}, "alignment_and_images_included_in_r²SCAN_eV": -0.02, "reference_sites_in_r²SCAN": [{"neighbours": "1 O at 1.72 Å and 3 N at 1.83 to 1.84 Å", "Bader_charge_e": 2.44}]}, {"line": "N 1s", "atom": "N3", "which": "the N whose bonds the defect changes most, or one of several such, which is on or near a site of its own, 1.9 Å from the nearest part of the defect", "neighbours_in_r²SCAN": "2 Si at 1.69 Å and 1 Al at 1.85 Å", "Bader_charge_in_r²SCAN_e": -2.31, "against": "the line of N in the perfect crystal", "shift_eV": {"r²SCAN": -1.57, "HSE06": -1.58, "PBEsol": -1.51}, "agreement_between_methods": "The three methods agree on the sign. They span 0.07 eV, or 5% of their mean size.", "parts_in_r²SCAN_eV": {"initial_state": -1.46, "screening": -0.11}, "alignment_and_images_included_in_r²SCAN_eV": -0.55, "reference_sites_in_r²SCAN": [{"neighbours": "3 Si at 1.72 to 1.73 Å", "Bader_charge_e": -2.31}]}, {"line": "Si 2p", "atom": "Si2", "which": "the Si whose bonds the defect changes most, or one of several such, which is on or near a site of its own, 1.4 Å from the nearest part of the defect", "neighbours_in_r²SCAN": "3 N at 1.78 to 1.79 Å", "Bader_charge_in_r²SCAN_e": 1.67, "against": "the line of Si in the perfect crystal", "shift_eV": {"r²SCAN": -1.65, "HSE06": -1.6, "PBEsol": -1.5}, "agreement_between_methods": "The three methods agree on the sign. They span 0.15 eV, or 9% of their mean size.", "parts_in_r²SCAN_eV": {"initial_state": -1.16, "screening": -0.49}, "alignment_and_images_included_in_r²SCAN_eV": -0.56, "reference_sites_in_r²SCAN": [{"neighbours": "1 O at 1.63 Å and 3 N at 1.72 to 1.73 Å", "Bader_charge_e": 3.13}]}], "structure_in_r²SCAN": {"shape": "One Al lies 0.31 Å from a 4-fold site of Si, with 3 N at 1.85 to 1.87 Å. A 2-fold site of O is empty, 1.33 Å from the Al.", "largest_force_eV_per_Å": 0.01, "triplet_above_the_closed_shell_at_this_structure_and_k_point_eV": 4.28, "nearest_and_most_shifted_atoms": {"columns": "atom, x, y and z (Å from the defect's middle), Bader charge (e), and initial-state shift (eV; Al 2p, N 1s, O 1s and Si 2p) from its own site in the perfect crystal, or for one of the defect's own atoms from its reference", "rows": ["Al1 0.633 -0.155 -0.129 +2.30 +0.53", "Si2 -1.954 -0.172 -0.117 +1.67 -1.16", "N3 1.204 -0.306 -1.886 -2.31 -1.46", "N4 1.735 1.116 0.666 -2.31 -1.37", "N5 1.218 -1.749 0.650 -2.31 -1.43", "N6 -3.014 1.055 0.629 -2.31 -0.59", "N7 -2.526 -1.686 0.638 -2.31 -0.64", "N8 -2.519 -0.327 -1.793 -2.31 -0.66", "Si9 0.930 -1.825 -2.570 +3.12 -0.91", "Si10 0.934 -1.852 2.306 +3.12 -0.89", "Si11 2.190 0.896 -2.542 +3.12 -0.83", "Si12 2.190 0.925 2.280 +3.12 -0.83", "Si13 2.196 2.551 -0.109 +3.12 -0.83", "Si14 2.190 -2.905 -0.110 +3.12 -0.80", "N15 1.304 -0.333 3.069 -2.31 -0.66", "O16 -0.635 -2.237 -2.339 -1.64 -0.69"]}, "references": {"Al_Si(-1)": "One Al lies on a 4-fold site of Si, with 1 O at 1.72 Å and 3 N at 1.83 to 1.84 Å."}, "primitive_cell_Å": ["0.0000 0.0000 4.8559", "4.4423 2.7505 0.0000", "-4.4423 2.7505 0.0000"], "supercell_matrix": [[-2, 2, 1], [-2, -2, -1], [0, -2, 1]], "nearest_image_Å": 13.5}, "run_times": ["r²SCAN relaxation in VASP, with core levels and a triplet's single point, 2 runs (159 to 160 atoms): 698 to 784 s each on 16 vCPUs (AMD EPYC).", "r²SCAN relaxation of the perfect cell in VASP, with core levels (160 atoms): 292 s on 16 vCPUs (AMD EPYC).", "r²SCAN single point in VASP, and its Bader charges in critic2, 3 runs (159 to 160 atoms): 290 to 393 s each on 16 vCPUs (AMD EPYC).", "r²SCAN single points without a core hole and with each, in VASP, from a semilocal warm-up, 4 runs (159 to 160 atoms): 541 to 1,188 s each on 16 vCPUs (AMD EPYC).", "HSE06 single point without a core hole, in VASP, from a semilocal warm-up, 3 runs (159 to 160 atoms): 838 to 1,002 s each on 16 vCPUs (AMD EPYC).", "HSE06 single point with a core hole, in VASP, from a semilocal warm-up, 6 runs (159 to 160 atoms): 723 to 981 s each on 16 vCPUs (AMD EPYC).", "PBEsol single points without a core hole and with each, in VASP, from a semilocal warm-up, 4 runs (159 to 160 atoms): 149 to 284 s each on 16 vCPUs (AMD EPYC).", "PBEsol single point without a core hole, in VASP, from a semilocal warm-up (160 atoms): 70 s on 16 vCPUs (AMD EPYC)."]}